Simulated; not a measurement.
{"formula": "Ba6AuSe2I3", "space_group": "C2/m", "property": "orbital make-up of the electronic states", "method": {"name": "r²SCAN+rVV10, with Löwdin's projections of the states", "program": "our DFT code", "known_error": "In our tests on 61 crystals, our DFT code and VASP agreed within 0.05 eV on a centre and 1 point on a share nine times in ten, but another choice of orbitals often changes a share by 10 to 60% of itself, and typically moves a centre by 0.1 eV, or by 0.3 for an early metal's d and 0.7 for a metal's p."}, "notes": ["Our DFT code projects the states on free atoms' orbitals, made orthogonal by Löwdin's method, and our own script averages over energy, so counts and shares are approximate.", "A shell's centre is the mean energy of the middle 80% of its filled states, over all its element's atoms, and its marks are the means around their 10% and 90% points. Its count includes its share of the bonds, so a formally empty shell has one too.", "Energies are from the Fermi level, and states are counted down to −12 eV, or −17 for Ba 5p, Se 4p and I 5p. A shell may have gaps between its marks, so its centre is a mean and needn't be a level. Weight in a distant band can pull a mark far out, and the centre too.", "Densities of states are of both spins, and are converged to about 5%, except beside narrow peaks and in dips. Those at the Fermi level are averaged over about 0.1 eV, so beside a steep edge they take in its tail.", "The rest of the states lies in shells that aren't named, such as most elements' outer s, or in no orbital, as between the atoms. Most metals' empty p shells aren't projected on, so their neighbours' counts and shares take in part of that weight.", "The empty d shell of Ba is projected on for the shares, and not for the counts.", "The d shell of Ba is wide enough to take in part of the neighbours' states, so its weight at the Fermi level can be too high.", "These states are calculated without spin–orbit coupling, which would split Au 5d, Ba 5p, I 5p and Se 4p.", "The remaining notes are on the crystal's structure and ground state.", "r²SCAN+rVV10 can give a metal moments that are too large, or that the real one lacks, and can choose the wrong order."], "values": {"filled_shells": {"Ba 5p": {"electrons_per_atom": 6.0, "centre_eV": -14.82, "lower_mark_eV": -15.3, "upper_mark_eV": -14.3}, "Au 5d": {"electrons_per_atom": 9.8, "centre_eV": -4.71, "lower_mark_eV": -4.8, "upper_mark_eV": -4.6}, "Se 4p": {"electrons_per_atom": 5.4, "centre_eV": -3.76, "lower_mark_eV": -4.1, "upper_mark_eV": -3.6}, "I 5p": {"electrons_per_atom": 5.7, "centre_eV": -5.45, "lower_mark_eV": -5.8, "upper_mark_eV": -5.0}}, "states_at_the_fermi_level_per_eV_per_atom": 0.33, "mean_states_per_eV_per_atom_in_ranges_from_the_fermi_level": {"−1.5 to 0 eV": 0.22, "−0.3 to 0 eV": 0.24, "0 to 0.3 eV": 0.5, "0 to 1.5 eV": 0.72}, "shares_at_the_fermi_level_percent": {"Ba 5d": 85, "Au 5d": 2, "Se 4p": 2, "I 5p": 1, "the rest": 10}, "states_at_the_fermi_level_per_eV_per_atom_of_its_element": {"Ba 5d": 0.56, "Au 5d": 0.064, "Se 4p": 0.032, "I 5p": 0.018}}, "structure": {"cell": {"a": 8.275, "b": 14.325, "c": 8.555, "beta": 108.8}, "sites": [["Ba", "4i", 0.258, 0, 0.7845], ["Ba", "8j", 0.2362, 0.165, 0.2136], ["Au", "2a", 0, 0, 0], ["Se", "4g", 0, 0.3338, 0], ["I", "2d", 0, 0.5, 0.5], ["I", "4h", 0, 0.1699, 0.5]], "relaxed_in": "r²SCAN+rVV10", "starting_structure": "a calculated one from the Alexandria database"}, "ground_state": {"method": "r²SCAN+rVV10", "program": "our DFT code", "energy_above_hull_meV_per_atom": 16, "magnetic_order": "antiferromagnetic"}, "notes_on_the_results": {"notes": ["Within 1.5 eV of the Fermi level the density of states, per eV and atom and averaged over about 0.1 eV, is highest (0.94) at the upper end of that range. Unaveraged, it is under 0.002, as in a gap or a very light band, from about −3.38 to −0.68 eV."]}, "run_times": {"this_property": ["Our DFT code, r²SCAN+rVV10 single point with density of states, 2 runs (24 atoms, 75 k-points, 400-point k-mesh for the density of states, spin-polarised): 9.1 to 16 min each on 16 vCPUs (Intel Xeon).", "Of these, the runs added for the analysis of the shells (methods run: r²SCAN+rVV10) used 2.4 vCPU-hours.", "Of these, the runs added for the analysis of the Fermi level (methods run: r²SCAN+rVV10) used 4.4 vCPU-hours.", "A calculation may also rest on runs that weren't added for it."]}}